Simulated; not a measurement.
{"film": "amorphous In–Ga–Zn oxide (In:Ga:Zn = 1:1:2)", "defect": "one added H", "method": "Plane-wave PAW DFT in VASP 6.6.1, with the potentials In_d, Ga_d_GW, Zn, O and H, at 450 eV, in a periodic amorphous cell of about 72 metal atoms, made self-consistent at the one k-point (¼, ¼, ¼). Each run begins with a rough one in PBEsol, which in a charged cell gives a BRMIX warning, as it starts from neutral atoms. Every run is a single point at a structure that r²SCAN relaxed in our DFT code, in a cell that a learned potential had quenched. A defect's structure is a minimum from a search about one site. It needn't be the lowest there, nor its charge the stable one. The cell has one defect for about 100 O, and a uniform background cancels any charge. Its O are matched to the perfect film's by the least movement, which also names any vacant site, and a distance from the defect is from the nearest of that site and its H. The O K edge is the absorption of X-rays by one O's 1s electron, in the dipole approximation, as the mean of three polarisations. The cell is made self-consistent, without spin, with a whole 1s electron or half of one taken from that O and from the cell, in the meta-GGA r²SCAN or LAK. With that density held, the empty levels are found at four special k-points. A line's energy is its level, plus the cost in total energy of the whole hole in the same functional, plus one constant for each method, which puts crystalline ZnO's highest peak at 537.6 eV, the median of seven published spectra, which span 1.1 eV. Lines are Gaussians, 1 eV wide at half height, and there are no vibrations or excitations of a second electron. Everything is for 528 to 548 eV. The edge is where the cross-section first reaches 0.25 Mb, the mean energy is weighted by it, and a peak is a maximum that stands out by 3% of the highest. An initial-state shift is the depth of r²SCAN's 1s level with no hole, less the mean in the perfect cell. For that, the levels of the half of the atoms that lie furthest from the defect are aligned with the perfect cell's. The O is the hydroxyl's, or at a vacancy the one within 4 Å whose level the vacancy changes most, up or down. It's compared with the O at the same site of the perfect film. A film's spectrum would be the mean over all its O. The initial-state shifts aren't corrected for the charged defect's periodic images or background. In, Ga and Zn count as bonded to O within 2.65, 2.35 and 2.5 Å, and to H within 2.45, 2.2 and 2.25, and H to O within 1.3.", "film's_making": "The film is modelled by 8 cubic, periodic and stoichiometric cells of 162 atoms, with no surface and no hydrogen of their own. A learned potential cooled each from a melt, at 30 K/ps from 1,900 to 700 K, at no pressure. Most compositions were cooled more slowly, but those like this one then tend to crystallise. r²SCAN relaxed the cells to zero pressure, though a cube keeps a shear stress of about 1 GPa, and aged them: it put a vacancy (neutral, and +2) or a proton at each O, or a hydride beside each metal atom, relaxed, undid that and relaxed again, and kept any form that was over 0.04 eV lower with no O–O or metal–metal bond. A wider search can still find lower ones. A sputtered or ALD film isn't made so, and its structure may differ.", "known_errors": "At three sites in r²SCAN with a whole hole, a 3×3×3 mesh in place of the four k-points changed the cross-section by 1% on average, and moved the edge and peaks by at most 0.1 eV, though a faint peak can come or go. No larger cell was tried, and no second code has repeated a spectrum.", "lab_check": "Six measured peaks of crystalline β-Ga₂O₃, In₂O₃ and Mg(OH)₂ were compared with our nearest ones. On the scale that we had fixed beforehand, from the highest peaks of ZnO and MgO, r²SCAN's with a whole hole were 1.0 eV off on average, or 30% of the peaks' spacing, which misses our bar of 15%. That matched different peaks of MgO, so after seeing the spectra we set the scale here on ZnO alone. On it the miss is 0.5 eV (15%) with a whole hole in either functional, which is no fresh test. Half a hole does as well on the oxides, but gives no separate first peak in the hydroxide. The heights weren't checked, and we found no measured spectrum of a film like these or of a defect.", "series": "O K edges: added H atoms in amorphous In–Ga–Zn oxide (In:Ga:Zn = 1:1:2)", "cell": {"name": "cell 7, site 108", "atoms_with_no_defect": "In18 Ga18 Zn36 O90", "side_Å": 12.91, "film's_density_g/cm³": 5.67}, "charge": "+1", "hydrogen_is": "a hydroxyl", "atoms_within_4_Å_of_the_defect_or_described_below,_by_their_numbers_in_this_cell,_xyz_in_Å": "H 162: 0.00 0.00 0.00; O 144: 0.84 0.11 -0.46; O 108: -2.38 0.40 -0.28; O 101: -0.89 -1.18 2.09; In 5: 1.06 2.08 -1.37; In 7: 2.73 0.39 0.61; O 84: -0.83 -1.48 -2.31; Zn 48: -0.01 -2.61 1.22; Zn 51: -0.23 0.39 2.88; Ga 35: -2.46 -0.76 -1.68; O 100: 1.90 0.49 2.61; O 147: 1.97 2.52 0.68; Zn 52: -2.29 2.32 -0.76; O 86: -0.69 3.20 -1.21; O 87: 1.89 -2.43 1.81; O 151: 3.17 1.25 -1.37; O 122: 0.44 1.53 -3.32; O 118: -0.45 2.32 2.83; In 11: 0.41 -0.51 -3.71; O 146: -0.85 -3.70 -0.14; Ga 26: -0.50 -3.27 -1.90; Zn 58: -3.53 1.05 1.18; Ga 21: -2.58 -1.64 2.55", "about_this_form": ["The perfect film here is a lower form of the cell, to which the search for this defect led."], "O": "atom 144", "is": "a hydroxyl's O", "neighbours_(and_how_many_O_each_metal_has)": "In at 2.18 Å (6 O), In at 2.19 Å (6 O); H at 0.970 Å", "from_the_defect_Å": 0.97, "in_the_perfect_film": "In at 2.09 Å (5 O), In at 2.11 Å (6 O), In at 2.18 Å (5 O)", "moved_from_there_Å": 0.76, "initial-state_shift_in_r²SCAN_eV": 0.31, "of_which_the_change_from_the_perfect_film_eV": 0.68, "absorption_in_the_perfect_film": {"cross-section_in_Mb_at_every_0.5_eV_from_528_eV": {"r²SCAN, whole hole": "0.00 0.00 0.00 0.00 0.02 0.09 0.25 0.54 0.88 1.13 0.91 0.57 0.45 0.51 0.61 0.65 0.71 0.78 0.64 0.52 0.48 0.47 0.49 0.53 0.52 0.49 0.51 0.54 0.51 0.49 0.47 0.42 0.38 0.37 0.37 0.37 0.38 0.36 0.33 0.32 0.33", "r²SCAN, half a hole": "0.00 0.00 0.00 0.01 0.05 0.15 0.30 0.48 0.82 1.16 1.05 0.73 0.62 0.67 0.69 0.71 0.83 0.89 0.77 0.64 0.58 0.57 0.63 0.69 0.63 0.62 0.66 0.64 0.61 0.58 0.54 0.49 0.45 0.45 0.44 0.43 0.41 0.38 0.36 0.36 0.39", "LAK, whole hole": "0.00 0.00 0.00 0.01 0.03 0.10 0.29 0.59 0.93 1.11 0.85 0.56 0.46 0.51 0.61 0.65 0.72 0.72 0.56 0.45 0.43 0.44 0.48 0.52 0.51 0.49 0.50 0.53 0.51 0.50 0.47 0.42 0.38 0.36 0.36 0.36 0.36 0.34 0.32 0.31 0.33"}, "peaks_in_eV_(and_Mb)": {"r²SCAN, whole hole": "532.5 (1.13), 536.4 (0.78), 539.7 (0.54), 541.4 (0.54)", "r²SCAN, half a hole": "532.6 (1.18), 536.4 (0.90), 539.5 (0.69), 541.1 (0.66)", "LAK, whole hole": "532.4 (1.11), 536.2 (0.75), 539.7 (0.52), 541.4 (0.53)"}, "edge_eV": {"r²SCAN, whole hole": 531.0, "r²SCAN, half a hole": 530.84, "LAK, whole hole": 530.93}, "mean_energy_eV": {"r²SCAN, whole hole": 538.26, "r²SCAN, half a hole": 538.34, "LAK, whole hole": 538.2}}, "absorption_with_the_defect": {"cross-section_in_Mb_at_every_0.5_eV_from_528_eV": {"r²SCAN, whole hole": "0.00 0.00 0.00 0.00 0.00 0.00 0.00 0.01 0.05 0.13 0.30 0.58 1.00 1.21 1.09 0.96 0.84 0.74 0.80 0.94 0.94 0.80 0.67 0.63 0.63 0.54 0.42 0.36 0.35 0.37 0.40 0.41 0.44 0.46 0.47 0.49 0.45 0.44 0.45 0.42 0.41", "r²SCAN, half a hole": "0.00 0.00 0.00 0.00 0.00 0.00 0.01 0.03 0.07 0.15 0.23 0.42 0.75 0.92 0.80 0.76 0.75 0.72 0.78 0.93 1.02 1.02 0.99 0.97 0.96 0.81 0.64 0.53 0.50 0.51 0.46 0.45 0.46 0.51 0.57 0.55 0.52 0.53 0.50 0.47 0.47", "LAK, whole hole": "0.00 0.00 0.00 0.00 0.00 0.00 0.00 0.01 0.05 0.13 0.31 0.60 1.02 1.29 1.20 1.00 0.81 0.71 0.80 0.90 0.84 0.72 0.62 0.58 0.58 0.53 0.42 0.36 0.35 0.38 0.42 0.44 0.45 0.46 0.45 0.47 0.45 0.43 0.43 0.41 0.39"}, "peaks_in_eV_(and_Mb)": {"r²SCAN, whole hole": "534.5 (1.21), 537.7 (0.97), 545.4 (0.49)", "r²SCAN, half a hole": "534.5 (0.92), 538.2 (1.02), 545.1 (0.57)", "LAK, whole hole": "534.6 (1.29), 537.5 (0.90), 545.5 (0.47)"}, "edge_eV": {"r²SCAN, whole hole": 532.89, "r²SCAN, half a hole": 533.07, "LAK, whole hole": 532.87}, "mean_energy_eV": {"r²SCAN, whole hole": 539.13, "r²SCAN, half a hole": 539.72, "LAK, whole hole": 539.07}}, "change_from_the_perfect_film_eV": {"edge": {"r²SCAN, whole hole": 1.89, "r²SCAN, half a hole": 2.23, "LAK, whole hole": 1.94}, "mean energy": {"r²SCAN, whole hole": 0.88, "r²SCAN, half a hole": 1.37, "LAK, whole hole": 0.86}}, "run_times": ["r²SCAN ground state, with core levels and field gradients, in VASP, 2 runs (162 to 163 atoms): 679 to 815 s each on 16 vCPUs (AMD EPYC).", "r²SCAN single point with a core hole, and its absorption at that density, in VASP, 2 runs (162 to 163 atoms): 1,463 to 1,728 s each on 16 vCPUs (AMD EPYC, Intel Xeon).", "r²SCAN single point with half a core hole, and its absorption at that density, in VASP, 2 runs (162 to 163 atoms): 1,455 to 2,286 s each on 16 vCPUs (AMD EPYC).", "LAK single point with a core hole, and its absorption at that density, in VASP, 2 runs (162 to 163 atoms): 1,421 to 2,374 s each on 16 vCPUs (AMD EPYC, Intel Xeon).", "LAK ground state, with core levels and field gradients, in VASP, 2 runs (162 to 163 atoms): 544 to 820 s each on 16 vCPUs (AMD EPYC)."]}